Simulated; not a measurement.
{"film": "amorphous InGaZnO₄ of low density (4.75 g/cm³)", "defect": "one H in an oxygen vacancy", "method": "Plane-wave PAW DFT in VASP 6.6.1, with the potentials In_d, Ga_d_GW, Zn, O and H, at 450 eV, in a periodic amorphous cell of about 72 metal atoms, made self-consistent at the one k-point (¼, ¼, ¼). Each run begins with a rough one in PBEsol, which in a charged cell gives a BRMIX warning, as it starts from neutral atoms. Every run is a single point at a structure that r²SCAN relaxed in our DFT code, in a cell that a learned potential had quenched. A defect's structure is a minimum from a search about one site. It needn't be the lowest there, nor its charge the stable one. The cell has one defect for about 100 O, and a uniform background cancels any charge. Its O are matched to the perfect film's by the least movement, which also names any vacant site, and a distance from the defect is from the nearest of that site and its H. r²SCAN and LAK are meta-GGAs, and HSE06 is a screened hybrid. A shift is a core electron's binding energy, as XPS sees it, less its element's mean in the perfect cell. An initial-state shift has no hole, and is that of the depth of r²SCAN's 1s level, for the metals too. A shift with the hole comes from the cost in total energy of taking an electron from one atom's O 1s, In 3d, Ga 2p or Zn 2p shell and out of the cell, while the valence electrons relax, without spin, and the atoms and the other core electrons are held. That cost less the 1s level's depth is set against its mean over eight O, or two atoms of that metal, drawn at random from the perfect cell, and the difference is added to the initial-state shift. A defect's cell is aligned with the perfect one on the levels of the half of the atoms that lie furthest from the defect. The atoms described are any hydroxyl's O, the nearest metal to any H on metal and, where electrons are trapped, the nearby metal or pair of metals whose spheres gain most s electrons in r²SCAN. Beside an H, those must also match the metals that hold the electrons in our DFT code. If that leaves no O or no metal, the most changed one is added, which is that within 4 Å whose 1s level the defect moves most, up or down. In, Ga and Zn count as bonded to O within 2.65, 2.35 and 2.5 Å, and to H within 2.45, 2.2 and 2.25, and H to O within 1.3.", "film's_making": "The film is modelled by 8 cubic, periodic and stoichiometric cells of 168 atoms, with no surface and no hydrogen of their own. A learned potential cooled each from a melt, at 10 K/ps from 1,900 to 700 K, in a swollen box that it then released, which left it less dense, with wider voids. r²SCAN relaxed the cells to zero pressure, though a cube keeps a shear stress of about 1 GPa, and aged them: it put a vacancy (neutral, and +2) or a proton at each O, or a hydride beside each metal atom, relaxed, undid that and relaxed again, and kept any form that was over 0.04 eV lower with no O–O or metal–metal bond. A wider search can still find lower ones. A sputtered or ALD film isn't made so, and its structure may differ.", "known_errors": "An initial-state shift can have the wrong sign beside a defect: in our first 450 or so defects, r²SCAN's hole added 0.4 to 1.0 eV at a hydroxyl, and took 0.3 to 1.0 eV from a metal with trapped electrons, 0.2 ± 0.1 from a hydride's metal and 0.1 ± 0.2 from an O beside a vacancy. Beside a charged defect that was alone, with no free carriers, the shifts would be roughly 0.2 eV higher for each positive charge and lower for each negative one, which can be 100% of them, and that isn't added. The few drawn atoms leave the zero of the shifts with a hole unsure by about 0.04 eV, or 8% of a shift of 0.5 eV. In five defects' cells, a cutoff of 600 eV or four k-points moved r²SCAN's shifts by at most 0.01 eV, or 2% of their mean size. Between gases, such shifts were within about 5% of those of PySCF with all electrons, though each metal had only two or three gases. No larger cell was tried, and no second code has repeated a film.", "lab_check": "Against hydroxyls' measured O 1s shifts in eight crystalline hydroxides and oxyhydroxides, r²SCAN's were 14% (0.16 eV) off on average, mostly too small, which passes our bar of 25%. LAK's and HSE06's were 12% off. In amorphous InGaZnO₄, ZnGa₂O₄ and ZnAl₂O₄, seven separations of O 1s from a metal's line, less the same in that metal's own oxide, were 92% (0.23 eV) off in r²SCAN, which misses that bar, though the sources themselves scatter by 0.1 to 0.3 eV. The shifts of metal–metal bonds in GaSe and InSe had the right sign and were 33% too small, but are too few for a test. No shift at a vacancy or a hydride was checked.", "series": "XPS shifts: single H atoms in oxygen vacancies in amorphous InGaZnO₄ of low density (4.75 g/cm³)", "cell": {"name": "cell 8, site 152", "atoms_with_no_defect": "In24 Ga24 Zn24 O96", "side_Å": 13.98, "film's_density_g/cm³": 4.75}, "charge": "+1", "hydrogen_is": "H on metal", "metals_about_the_vacant_site_in_the_perfect_film": "In2Ga", "atoms_within_4_Å_of_the_defect_or_described_below,_by_their_numbers_in_this_cell,_xyz_in_Å": "the vacant site: 0.76 1.54 -3.91; H 167: 0.00 0.00 0.00; O 83: -0.01 2.11 -5.05; Zn 52: -1.46 0.64 0.67; In 11: 1.06 1.14 -1.02; Ga 37: -1.17 1.51 -3.82; O 123: -0.71 1.50 -2.07; In 18: 1.80 2.24 -5.97; O 82: -0.53 1.44 2.21; O 162: -0.88 -1.86 2.02; O 102: 2.92 0.34 -5.57; Ga 44: 0.90 -2.27 2.17; Zn 55: -1.02 3.86 -5.38; O 158: 2.98 0.42 -1.27; O 140: 2.46 -1.78 1.30; O 73: -2.23 3.10 -3.81; O 86: -2.84 1.94 0.16; Zn 65: -1.35 -0.17 3.17; O 101: 1.68 3.02 -0.52; O 87: -2.55 0.51 -4.53; O 160: 3.74 3.15 -2.65; Zn 56: 3.54 -0.67 0.20; O 97: -2.93 0.13 2.15; O 120: 0.72 4.17 -6.50; O 166: 3.40 3.61 -5.69; O 155: -3.77 -0.83 -0.37; Zn 61: 4.41 1.23 -2.42", "atoms": [{"line": "O 1s of atom 97", "is": "the most changed O within 4 Å", "neighbours_(and_how_many_O_each_metal_has)": "Zn at 1.90 Å (4 O), Zn at 1.95 Å (4 O), In at 2.08 Å (5 O), Zn at 2.15 Å (3 O)", "from_the_defect_Å": 3.63, "in_the_perfect_film": "Zn at 1.88 Å (4 O), Zn at 1.89 Å (4 O), In at 2.01 Å (4 O)", "moved_from_there_Å": 0.49, "initial-state_shift_in_r²SCAN_eV": -0.17, "of_which_the_change_from_the_perfect_film_eV": 0.76, "shift_with_the_hole_eV": {"r²SCAN": -0.2, "LAK": -0.23, "HSE06": -0.23}}, {"line": "Zn 2p of atom 52", "is": "the nearest metal to an H on metal", "neighbours": "O at 1.96, 1.96 and 2.15 Å; H at 1.73 Å; nearest metal Zn at 2.63 Å", "from_the_defect_Å": 1.73, "in_the_perfect_film": "O at 1.84, 1.87 and 2.00 Å; nearest metal Zn at 2.93 Å", "moved_from_there_Å": 0.76, "initial-state_shift_in_r²SCAN_eV": 0.76, "of_which_the_change_from_the_perfect_film_eV": 0.23, "shift_with_the_hole_eV": {"r²SCAN": 0.6, "LAK": 0.61, "HSE06": 0.58}}], "other_atoms_within_4_Å": {"columns": "the atom (and its neighbours), its distance from the defect in Å, its initial-state shift in r²SCAN, and the change in that from the perfect film, in eV", "rows": ["O 83 (InGaZn, was InGaZn2) 1.49 0.20 0.35", "In 11 (3 O and 1 H, was 4 O) 1.87 0.83 0.47", "Ga 37 (4 O) 1.93 0.12 -0.22", "O 123 (In2Ga, was In2Zn) 2.35 0.24 0.21", "In 18 (5 O, was 6 O) 2.41 0.47 0.08", "O 82 (GaZn2) 2.69 -0.51 -0.39", "O 162 (Ga2Zn) 2.88 0.54 0.12", "O 102 (InGa2) 2.98 0.34 0.52", "Ga 44 (4 O) 3.26 0.40 0.03", "Zn 55 (4 O) 3.27 0.64 0.14", "O 158 (InZn2) 3.27 0.32 0.16", "O 140 (InGaZn) 3.31 0.27 0.01", "O 73 (In2GaZn) 3.37 0.00 -0.28", "O 86 (InGaZn2) 3.44 0.20 0.33", "Zn 65 (4 O) 3.44 -0.15 0.58", "O 101 (In2Ga) 3.50 0.11 0.17", "O 87 (InGa2) 3.52 0.50 -0.06", "O 160 (Ga2Zn) 3.61 0.51 -0.04", "Zn 56 (3 O) 3.61 0.56 -0.01", "O 120 (In2Zn2) 3.69 0.39 0.12", "O 166 (In2GaZn) 3.80 0.86 0.14", "O 155 (In2Ga) 3.88 0.14 0.12", "Zn 61 (4 O) 3.95 -0.04 0.04"]}, "initial-state_shifts_in_r²SCAN_of_the_cell's_95_O": {"mean_change_from_the_perfect_film_of_the_16_within_4_Å_eV": 0.14, "greatest_eV": {"here": 0.86, "at_the_same_sites_in_the_perfect_film": 0.72}, "number_over_+0.8_eV": {"here": 1, "at_the_same_sites_in_the_perfect_film": 0}}, "rough_addition_to_the_shifts_beside_the_defect_if_it_were_alone,_with_no_background_or_free_carriers,_as_a_point_charge_in_the_film's_calculated_static_permittivity_eV": 0.3, "mean_seconds_for_one_hole_on_16_vCPUs,_with_the_last_two_starting_from_r²SCAN's_orbitals": {"the start in PBEsol": 431, "r²SCAN": 761, "LAK": 903, "HSE06": 3232}, "run_times": ["r²SCAN ground state, with core levels and field gradients, in VASP, 2 runs (168 atoms): 868 to 1,025 s each on 16 vCPUs (AMD EPYC).", "single points with a core hole in r²SCAN, then LAK, then HSE06, in VASP, 2 runs (168 atoms): 4,957 to 5,702 s each on 16 vCPUs (AMD EPYC).", "LAK ground state, with core levels and field gradients, in VASP (168 atoms): 1,123 s on 16 vCPUs (AMD EPYC).", "HSE06 ground state, with core levels and field gradients, in VASP (168 atoms): 4,196 s on 16 vCPUs (AMD EPYC)."]}